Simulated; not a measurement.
{"title": "Selective deposition: the packing of a layer of OctPO₃H₂ [octylphosphonic acid] on bare Mo(110)", "series": [{"series": "Selective deposition: a layer of OctPO₃H₂ [octylphosphonic acid] on each surface", "what_changes": "the surface"}, {"series": "Selective deposition: a layer of each inhibitor on bare Mo(110)", "what_changes": "the inhibitor"}], "layer": "a layer of PC₈H₁₈O₃ from OctPO₃H₂, held by O–Mo bonds", "equation": "OctPO₃H₂ → PC₈H₁₈O₃* + ½ H₂", "notation": "A star marks what is bound to the surface.", "method": {"slab": "The slab was cut from the bulk crystal, with 4 atomic layers. The lowest 2 are held at the bulk's places. Its pattern was then repeated in a wider cell. For this record DFT relaxed all but the 44 held atoms of the slab's 88 (Mo₈₈), in a periodic cell of 12.96 by 13.34 Å at 117° (1.54 nm²) that is 32.5 Å high.", "dft": "Plane-wave PAW DFT, with a cutoff of 540 eV (around which the plane waves fade out), a 2×2 mesh of k-points shifted from Γ by 0.5 and 0.5 of a step, Gaussian smearing of 0.2 eV and a dipole correction. Each gas is one molecule in a box, at the same cutoff. Structures were converged on r²SCAN+rVV10's own forces, nearly always to 0.04 eV/Å, and to 0.1 unless a doubt says otherwise, by our optimiser, in which a learned potential only chooses the next point. Each energy is then a single point with a search for lower electronic states, magnetic ones included. The values in optB88-vdW, rev-vdW-DF2 and RPBE are such single points on r²SCAN+rVV10's structures, and not those methods' own minima or saddles. RPBE has no dispersion term, so can put a state that dispersion binds, as it does a large adsorbed molecule, far too high.", "form": "Its form is the product of a first reaction on the clean face: scission of its O–H bond. Our rule on r²SCAN+rVV10's rates picked it as the likeliest to last, of the forms that were calculated. The hydrogen that it leaves on the face is taken to go as H₂, with no barrier calculated. The fragment may well go on to lose more, which this layer leaves out.", "search": "Molecules were added one at a time, from 981 starts in all, which the potential PET-MAD (PET-MAD-S 1.6, learned from r²SCAN without spin), with D3(BJ) added, relaxed and ranked. The molecules could change their sites, and evenly spaced starts were tried too. The best were also annealed from 450 K with a second learned potential. At each listed coverage DFT took a few steps from the best few of each search, and relaxed the lowest. A lower packing may exist.", "lower_forms": "In r²SCAN+rVV10, the search for a precursor's reactions on this layer found the cell with 8 molecules 0.18 eV lower and the layer with a hole 0.57 eV lower. DFT relaxed each such form, in which molecules or protons have moved. The energies below are the lowest forms', but the structures, their other properties and the run times are the first search's. RPBE wasn't run on all those forms, so some energies lack it."}, "known_errors": ["This method's transition states missed our check against measurements: r²SCAN+rVV10 put 18 of 19, mostly of small molecules on silicon and metals, lower against the gas than experiments do, and was off by 0.38 eV on average (76% of their mean size, or 3.7 decades in a rate at 250 °C), and rev-vdW-DF2 by 0.30 eV (59%). A second check judged r²SCAN+rVV10's mean errors by pass marks that we fixed beforehand. Its measurements are mostly of small molecules, and its desorptions mostly of weakly bound ones, near 200 K. The 55 free-energy barriers to desorption from metals were 22% off, mostly too high, which passes, but is no better than guessing one value for all (rev-vdW-DF2 was 30% off, mostly too low, and misses). Without Au and Ag r²SCAN+rVV10's error is 32%, which would miss. The 31 on bare oxides and graphite were 18% off, which passes (rev-vdW-DF2 was 29% off, and misses). The 20 prefactors of desorption were 1.5 decades off, mostly too high, which only just passes, but is no better than guessing one value for all. The 16 free-energy barriers to a first reaction on metals were 26% off, mostly too low, which misses (rev-vdW-DF2 was 26% off, mostly too low, and misses). The 14 free-energy barriers to a layer's decomposition on metals were 51% off, mostly too high, which misses, and is no better than guessing one value for all (rev-vdW-DF2 was 50% off, and misses). The worst was four times too high, in a perfect layer that left its fragments no free site, and 3 more layers gave no value. The 10 chances that a precursor reacts at a collision were 4.2 decades off, too high in 8, which misses, and is no better than guessing one value for all (rev-vdW-DF2 was 4.0 decades off, too high in 8, and misses). About half of those references are our estimates from the dose that saturates a face, whereas the calculation is for its best site. The 12 chances that H₂ or CH₄ reacts at a collision with a metal were 1.6 decades off, too high in 12, which passes (rev-vdW-DF2 was 1.0 decades off, too high in 10, and passes). The 43 full layers' densities were 27% off, which misses. On metals the outcome was right for 42 of 43 molecules that react on heating, and 18 of 27 that leave whole, which misses. Another 5 of its slowest cases hadn't ended. No rate was checked for a precursor of Mo, Ru or Hf, on a native oxide, or for any precursor on a layer.", "Of 30 random early layers that were searched again, twice as hard and from another seed, 28 (nine on conductors) were compared in r²SCAN+rVV10, as the other two had since been given another form. The full layer's count changed in 10 (36%), by one molecule in seven and by two in three, so its density is rough. At the same coverage the mean energy of adding moved by 0.05 eV on average (4% of its mean size), either way. The first molecule's moved by over 0.1 eV in five, and by 0.69 eV (32%) at most.", "Every molecule takes one form, that of the first on the clean face, and counts only if it lies about as close to the face as that. Later reactions, such as further bonds to the face or cross-links, are left out, as are the barriers to adding each molecule. The cell holds a whole number of molecules, so the density comes in steps of 0.65 per nm². A real layer has disorder and gaps that so small a cell can't show.", "Energies are electronic ones, extrapolated to no smearing, with no zero-point, thermal or entropy terms and no spin–orbit coupling. They hold for this slab and coverage, and the slab's size wasn't varied for this case.", "These are calculated steps on ideal slabs, and no forecast of whether or where a film grows, even where the methods agree. A rule that we built on such steps called 22 of 50 published cases of selective deposition rightly (44%), where always saying “no selectivity” gets 25."], "coverages": {"about": "An energy of adding is the equation's, for each molecule that was added since the row before, and is negative where that is favourable. Heights are those of each molecule's top atom above the clean face's four highest heavy atoms. The hidden share and the widest opening (a circle's diameter) are of the molecules' van der Waals spheres, seen from straight above. The spacing is the mean distance to the nearest molecule's foot. Charges are Bader's, for each molecule's largest fragment. All but the energies are r²SCAN+rVV10's.", "in_order": [{"molecules": 0, "per_nm2": 0.0, "dipole_e_Å": 0.1, "work_function_eV": 4.76}, {"molecules": 1, "per_nm2": 0.7, "energy_of_adding_eV": {"r²SCAN+rVV10": -3.55, "rev-vdW-DF2": -3.2, "optB88-vdW": -3.41, "RPBE": -0.95}, "bonds_to_the_face": {"O–Mo": {"for_each_molecule": 4.0, "mean_Å": 2.28}}, "heights_Å": [4.8], "spacing_Å": 13.0, "hidden_share": 0.39, "widest_opening_Å": 7.3, "charge_e": -0.88, "dipole_e_Å": 0.86, "work_function_eV": 3.86}, {"molecules": 2, "per_nm2": 1.3, "bonds_to_the_face": {"O–Mo": {"for_each_molecule": 4.0, "mean_Å": 2.29}}, "heights_Å": [5.6, 6.0], "spacing_Å": 5.2, "hidden_share": 0.78, "widest_opening_Å": 3.7, "charge_e": -0.85, "dipole_e_Å": 1.18, "work_function_eV": 3.48}, {"molecules": 3, "per_nm2": 2.0, "bonds_to_the_face": {"O–Mo": {"for_each_molecule": 4.0, "mean_Å": 2.29}}, "heights_Å": [4.9, 5.9, 9.7], "spacing_Å": 5.4, "hidden_share": 0.92, "widest_opening_Å": 1.7, "charge_e": -0.85, "dipole_e_Å": 1.5, "work_function_eV": 3.1}, {"molecules": 4, "per_nm2": 2.6, "bonds_to_the_face": {"O–Mo": {"for_each_molecule": 3.8, "mean_Å": 2.27}}, "heights_Å": [5.8, 8.8, 9.4, 9.4], "spacing_Å": 4.9, "hidden_share": 0.98, "widest_opening_Å": 0.8, "charge_e": -0.8, "dipole_e_Å": 1.54, "work_function_eV": 3.05}, {"molecules": 5, "per_nm2": 3.3, "bonds_to_the_face": {"O–Mo": {"for_each_molecule": 3.6, "mean_Å": 2.28}}, "heights_Å": [10.3, 10.4, 10.6, 10.9, 10.9], "spacing_Å": 4.5, "hidden_share": 0.99, "widest_opening_Å": 0.9, "charge_e": -0.77, "dipole_e_Å": 1.76, "work_function_eV": 2.79}, {"molecules": 6, "per_nm2": 3.9, "bonds_to_the_face": {"O–Mo": {"for_each_molecule": 3.5, "mean_Å": 2.29}}, "heights_Å": [10.2, 10.3, 10.8, 11.0, 12.0, 12.2], "spacing_Å": 4.5, "hidden_share": 1.0, "widest_opening_Å": 0.0, "charge_e": -0.76, "dipole_e_Å": 1.89, "work_function_eV": 2.62}, {"molecules": 7, "per_nm2": 4.6, "bonds_to_the_face": {"O–Mo": {"for_each_molecule": 3.1, "mean_Å": 2.29}}, "heights_Å": [12.1, 12.1, 12.3, 12.3, 12.3, 12.7, 12.7], "spacing_Å": 4.4, "hidden_share": 1.0, "widest_opening_Å": 0.0, "charge_e": -0.75, "dipole_e_Å": 2.02, "work_function_eV": 2.46}, {"molecules": 8, "per_nm2": 5.2, "bonds_to_the_face": {"O–Mo": {"for_each_molecule": 2.8, "mean_Å": 2.26}}, "heights_Å": [12.8, 13.2, 13.4, 13.4, 13.6, 13.6, 13.6, 13.7], "spacing_Å": 3.9, "hidden_share": 1.0, "widest_opening_Å": 0.0, "charge_e": -0.73, "dipole_e_Å": 1.91, "work_function_eV": 2.59}, {"molecules": 9, "per_nm2": 5.9, "is": "the full layer", "bonds_to_the_face": {"O–Mo": {"for_each_molecule": 2.8, "mean_Å": 2.26}}, "heights_Å": [13.6, 13.7, 13.7, 13.7, 13.7, 13.7, 13.7, 13.8, 13.8], "spacing_Å": 3.9, "hidden_share": 1.0, "widest_opening_Å": 0.0, "charge_e": -0.73, "dipole_e_Å": 1.94, "work_function_eV": 2.55}, {"molecules": 10, "per_nm2": 6.5, "is": "one more than the full layer", "bonds_to_the_face": {"O–Mo": {"for_each_molecule": 2.7, "mean_Å": 2.27}}, "heights_Å": [13.7, 13.8, 13.9, 13.9, 13.9, 13.9, 14.0, 14.0, 14.0, 14.1], "spacing_Å": 3.4, "hidden_share": 1.0, "widest_opening_Å": 0.0, "charge_e": -0.72, "dipole_e_Å": 2.01, "work_function_eV": 2.47}]}, "full_layer": {"criterion": "By our own criterion the layer is full once further molecules would each gain over 2.0 eV less than the first, on average. That is, roughly and within bounds of our own, how much more weakly a molecule could bind and still be taken up and stay at 200 °C.", "molecules": 9, "per_nm2": 5.9, "count_by_each_method_among_the_listed_coverages": {"r²SCAN+rVV10": 9, "rev-vdW-DF2": 9, "optB88-vdW": 9}}, "values": [{"quantity": "the energy of adding the first molecule", "eV": {"r²SCAN+rVV10": -3.55, "rev-vdW-DF2": -3.2, "optB88-vdW": -3.41, "RPBE": -0.95}, "agreement": "The slab's 3 methods with dispersion agree on the sign, and span 0.35 eV, or 10% of r²SCAN+rVV10's value. RPBE, without dispersion, has the same sign as r²SCAN+rVV10."}, {"quantity": "the mean energy of adding a molecule, up to the full layer", "eV": {"r²SCAN+rVV10": -3.2, "rev-vdW-DF2": -2.83, "optB88-vdW": -3.26, "RPBE": 0.08}, "agreement": "The slab's 3 methods with dispersion agree on the sign, and span 0.43 eV, or 13% of r²SCAN+rVV10's value. RPBE, without dispersion, has the opposite sign to r²SCAN+rVV10."}], "notes": ["On a 3×3 mesh of k-points, r²SCAN+rVV10 moves the first molecule's energy by -0.01 eV (0%).", "On a 3×3 mesh of k-points, r²SCAN+rVV10 moves the full layer's mean energy by +0.01 eV (0%).", "optB88-vdW's values are less sure, since the program warned of the cell with 10 molecules (density in vacuum).", "rev-vdW-DF2's values are less sure, since the program warned of the cell with 10 molecules (density in vacuum).", "RPBE's values are less sure, since the program warned of the cell with 10 molecules (density in vacuum)."], "structure": {"about": "The full layer as r²SCAN+rVV10 relaxed it, in Å, without the hydrogens on carbon. The vacuum lies along +z.", "cell_in_the_plane": [[12.96, 0.0], [-6.1, 11.86]], "molecules": ["C 5.88 12.72 25.47; C 5.08 13.22 24.28; C 5.20 12.31 23.06; C 4.41 12.81 21.86; C 4.50 11.90 20.65; C 3.70 12.41 19.46; C 3.74 11.50 18.24; C 2.91 12.09 17.10; P 2.86 11.14 15.58; O 4.14 11.34 14.78; O 2.82 9.68 16.11; O 1.63 11.43 14.74; H 2.31 9.05 15.48", "C 9.92 4.84 25.48; C 9.13 5.33 24.27; C 9.25 4.40 23.07; C 8.47 4.90 21.86; C 8.60 4.00 20.64; C 7.84 4.53 19.43; C 7.97 3.64 18.20; C 7.22 4.26 17.02; P 7.04 3.27 15.53; O 8.18 3.22 14.50; O 6.90 1.86 16.16; O 5.76 3.72 14.81; H 6.35 1.26 15.54", "C 7.87 8.77 25.35; C 7.08 9.26 24.14; C 7.19 8.35 22.93; C 6.40 8.86 21.73; C 6.50 7.96 20.50; C 5.72 8.50 19.31; C 5.78 7.58 18.09; C 5.02 8.20 16.90; P 5.02 7.27 15.35; O 6.19 7.57 14.40; O 5.13 5.85 15.94; O 3.72 7.45 14.53; H 5.26 5.04 15.34", "C 10.88 11.37 25.48; C 10.07 11.87 24.29; C 10.18 10.99 23.06; C 9.39 11.51 21.87; C 9.47 10.63 20.64; C 8.69 11.18 19.46; C 8.76 10.29 18.22; C 7.98 10.90 17.06; P 7.94 9.92 15.55; O 9.24 9.85 14.76; O 7.73 8.51 16.17; O 6.80 10.37 14.62; H 7.97 7.76 15.55", "C 14.97 3.48 25.55; C 14.17 3.99 24.36; C 14.29 3.09 23.13; C 13.51 3.62 21.93; C 13.60 2.73 20.70; C 12.84 3.29 19.52; C 12.87 2.40 18.28; C 12.08 3.04 17.14; P 11.97 2.09 15.62; O 13.21 2.24 14.75; O 11.88 0.64 16.16; O 10.72 2.46 14.82; H 11.32 0.04 15.54", "C 12.92 7.46 25.47; C 12.11 7.95 24.28; C 12.21 7.04 23.07; C 11.42 7.54 21.87; C 11.51 6.64 20.65; C 10.73 7.18 19.45; C 10.80 6.29 18.22; C 10.07 6.93 17.05; P 9.96 6.04 15.48; O 11.12 6.07 14.46; O 9.87 4.58 16.01; O 8.69 6.55 14.79; H 10.04 3.81 15.39", "C 2.92 10.09 25.45; C 2.12 10.58 24.26; C 2.22 9.66 23.05; C 1.43 10.16 21.85; C 1.51 9.25 20.63; C 0.73 9.78 19.43; C 0.80 8.86 18.22; C 0.01 9.44 17.05; P -0.05 8.44 15.55; O 1.25 8.40 14.75; O -0.23 7.03 16.19; O -1.20 8.85 14.62; H 0.06 6.28 15.57", "C 6.99 2.16 25.51; C 6.19 2.66 24.31; C 6.31 1.75 23.09; C 5.52 2.27 21.89; C 5.61 1.36 20.67; C 4.83 1.90 19.48; C 4.85 0.99 18.26; C 4.04 1.60 17.12; P 3.97 0.64 15.60; O 5.21 0.85 14.74; O 4.00 -0.82 16.15; O 2.71 0.89 14.79; H 3.50 -1.45 15.53", "C 4.94 6.13 25.50; C 4.16 6.63 24.29; C 4.27 5.71 23.08; C 3.51 6.22 21.87; C 3.63 5.33 20.65; C 2.90 5.89 19.44; C 3.05 5.04 18.18; C 2.32 5.68 17.01; P 2.08 4.70 15.52; O 3.21 4.62 14.48; O 1.94 3.29 16.16; O 0.80 5.19 14.84; H 1.41 2.67 15.54"], "atoms_of_the_face_that_they_are_bonded_to": "Mo 6.09 6.45 12.50; Mo 4.19 11.32 12.62; Mo 3.82 8.63 12.54; Mo 3.45 5.97 12.73; Mo 7.98 1.65 12.60; Mo 1.52 10.84 12.64; Mo 1.15 8.09 12.58; Mo 0.76 5.39 12.61; Mo 5.70 3.78 12.60; Mo 5.32 1.06 12.61; Mo -1.11 10.20 12.58; Mo -1.52 7.54 12.74; Mo -1.94 4.88 12.55; Mo 3.01 3.28 12.58; Mo 2.66 0.58 12.65; Mo -3.79 9.69 12.59; Mo 8.78 6.99 12.58; Mo 8.40 4.30 12.59; Mo 0.38 2.66 12.62; Mo 0.03 -0.07 12.60; Mo 6.47 9.14 12.74; Mo 10.69 2.18 12.62"}, "run_times": ["search for a layer's packing with the learned potential PET-MAD and D3(BJ), 10 runs (118 to 388 atoms): 316 to 2,480 s each on 32 vCPUs (AMD EPYC, Intel Xeon).", "r²SCAN+rVV10 relaxation, with the learned potential PET-MAD choosing the steps, 3 runs (88 to 328 atoms): 108 to 1,088 s each on 16 vCPUs (AMD EPYC, Intel Xeon).", "r²SCAN+rVV10 single point, with a search for lower electronic states, 11 runs (88 to 328 atoms): 1,583 to 6,497 s each on 16 vCPUs (AMD EPYC, Intel Xeon).", "anneals by molecular dynamics, and relaxations with a learned potential, and not DFT, 10 runs (118 to 388 atoms): 136 to 234 s each on one shared H100.", "r²SCAN+rVV10 start of a relaxation, with the learned potential PET-MAD choosing the steps, 40 runs (118 to 328 atoms): 225 to 1,820 s each on 16 vCPUs (AMD EPYC, Intel Xeon).", "r²SCAN+rVV10 start of a relaxation, with the learned potential PET-MAD choosing the steps, 10 runs (358 to 388 atoms): 170 to 1,153 s each on 32 vCPUs (AMD EPYC, Intel Xeon).", "r²SCAN+rVV10 single point, with a search for lower electronic states, 5 runs (88 to 388 atoms): 1,093 to 4,875 s each on 32 vCPUs (AMD EPYC, Intel Xeon).", "r²SCAN+rVV10 relaxation of a molecule in the DFT code, with the learned potential PET-MAD choosing the steps (31 atoms): 51 s on 16 vCPUs (AMD EPYC).", "r²SCAN+rVV10 single point of a molecule in the DFT code, with a search for lower electronic states (31 atoms): 38 s on 16 vCPUs (AMD EPYC).", "r²SCAN+rVV10 relaxation of a molecule in the DFT code, with the learned potential PET-MAD choosing the steps (2 atoms): 11 s on 8 vCPUs (AMD EPYC).", "r²SCAN+rVV10 single point of a molecule in the DFT code, with a search for lower electronic states (2 atoms): 20 s on 8 vCPUs (AMD EPYC).", "search for a layer's weakest molecule with the learned potential PET-MAD and D3(BJ) (358 atoms): 438 s on 16 vCPUs (AMD EPYC).", "rev-vdW-DF2 single point, with a search for lower electronic states, 8 runs (88 to 298 atoms): 910 to 2,681 s each on 16 vCPUs (AMD EPYC, Intel Xeon).", "optB88-vdW single point, with a search for lower electronic states, 8 runs (88 to 298 atoms): 663 to 3,248 s each on 16 vCPUs (AMD EPYC, Intel Xeon).", "RPBE single point, with a search for lower electronic states, 10 runs (88 to 328 atoms): 1,101 to 3,797 s each on 16 vCPUs (AMD EPYC, Intel Xeon).", "a run of the DFT code that needed more memory, 4 runs (328 atoms): 293 to 862 s each on 16 vCPUs (AMD EPYC, Intel Xeon).", "rev-vdW-DF2 single point, with a search for lower electronic states, 4 runs (328 to 388 atoms): 600 to 970 s each on 32 vCPUs (Intel Xeon).", "optB88-vdW single point, with a search for lower electronic states, 4 runs (328 to 388 atoms): 667 to 1,890 s each on 32 vCPUs (Intel Xeon).", "RPBE single point, with a search for lower electronic states, 2 runs (358 to 388 atoms): 883 to 1,583 s each on 32 vCPUs (AMD EPYC, Intel Xeon).", "rev-vdW-DF2 single point of a molecule in the DFT code, with a search for lower electronic states (31 atoms): 36 s on 16 vCPUs (AMD EPYC).", "optB88-vdW single point of a molecule in the DFT code, with a search for lower electronic states (31 atoms): 35 s on 16 vCPUs (AMD EPYC).", "RPBE single point of a molecule in the DFT code, with a search for lower electronic states (31 atoms): 29 s on 16 vCPUs (Intel Xeon).", "rev-vdW-DF2 single point of a molecule in the DFT code, with a search for lower electronic states (2 atoms): 18 s on 8 vCPUs (AMD EPYC).", "optB88-vdW single point of a molecule in the DFT code, with a search for lower electronic states (2 atoms): 16 s on 8 vCPUs (AMD EPYC).", "RPBE single point of a molecule in the DFT code, with a search for lower electronic states (2 atoms): 9 s on 8 vCPUs (AMD EPYC)."]}